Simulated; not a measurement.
{"material": "Fm-3m CoSi₂(111) on Pm-3n Nb₃Te(111)", "family": "joints between two conductors", "design": {"substrate": "Nb3Te", "film": "CoSi2", "fit": 1}, "method": "One abrupt interface between two stoichiometric slabs in vacuum, at 0 K, with the film strained to the substrate. Indices are on the axes of each space group's standard setting. Each crystal was relaxed beforehand in r²SCAN+rVV10 in VASP. The learned potential PET-MAD ranked its faces and endings, and with D3 chose the arrangement, and but for magnetic metals and some other magnets set the film's thinning and inner displacements and each slab's far face, which DFT holds as they are. r²SCAN+rVV10 in our DFT code (PAW, 480 eV, dipole correction) relaxed up to 6 Å on each side of the interface, and the same atoms of each slab alone, for up to three pairs of endings. The values are those of the pair with the highest work of separation less the cost of its two cuts, which is the potential's less what the bare slabs gain in DFT.", "check_against_measurements": {"summary": "The works were compared with published values for 30 pairs. The 6 pairs of solid elements, whose values rest on estimated surface energies, were 0.27 J/m² off (root mean square), but the 24 of a metal on a carbide, nitride or boride, mostly measured as liquid drops and then raised by 28% (the median by which the solid metals' calculated surface energies exceed their liquids' measured surface tensions), were 1.3 J/m² too high on average, and their differences hardly beat predicting none (1.15 against 1.26 J/m²). The work functions of 41 faces, nearly all of elements, were 0.31 eV off, and 0.11 eV too low on average. Works between other compounds, and the distance, are unchecked. About a fifth of the library was added after this comparison: most of its magnets, ordered alloys and semimetals, every crystal of over 24 atoms, and those with Pr, Nd or a noble gas.", "properties": {"work of separation": {"bar": "missed, with an error in a change of 1.18 J/m², against a bar of 0.45 and 1.44 for predicting no change", "least_change_taken_as_resolved": "1.45 J/m²"}, "contact potential": {"bar": "missed, with an error in a change of 0.41 eV, against a bar of 0.30 and 0.82 for predicting no change", "least_change_taken_as_resolved": "0.45 eV"}}}, "warnings": ["Nothing tests how far the two crystals would react in time, or whether this interface could be grown. Other faces, endings or oxygen contents can give very different values."], "substrate": {"formula": "Nb3Te", "space_group": "Pm-3n", "lattice_lengths_A": [5.254, 5.254, 5.254], "face": "(111)", "cells_in_the_ending": 1, "outer_planes_before_relaxing": "Nb₃, Te at 0.8 Å, Nb₃ at 1.5 Å, Te at 2.3 Å", "on_the_relaxed_bare_face": "each element's outermost atom lies at a depth of 0.0 Å for Nb and 0.5 Å for Te", "bare_work_function_eV": 3.64}, "film": {"formula": "CoSi2", "space_group": "Fm-3m", "lattice_lengths_A": [5.308, 5.308, 5.308], "face": "(111)", "cells_in_the_ending": 1, "outer_planes_before_relaxing": "Si, Co at 0.8 Å, Si at 1.5 Å", "on_the_relaxed_bare_face": "each element's outermost atom lies at a depth of 0.0 Å for Si and 0.7 Å for Co", "note": "The lattice lengths are the unstrained crystal's, and the bare levels the strained film's.", "bare_work_function_eV": 5.23}, "fit": "4 cells of CoSi₂(111) on 1 of Nb₃Te(111), with [01-1] along [10-1], in 47.8 Å² and 80 atoms; the film is strained by −1.0% and −1.0% in the plane and +0.9% along its normal", "values": {"work_of_separation_J_per_m2": 3.73, "shortest_distance_across_A": 2.54, "contact_potential_eV": 1.59}, "standard_errors": {}, "definitions": {"work_of_separation_J_per_m2": "The energy to part the interface into two relaxed slabs, with the film still strained.", "shortest_distance_across_A": "The shortest distance between an atom of the substrate and one of the film.", "contact_potential_eV": "The film's work function less the substrate's, on the bare faces that join."}, "search": ["the learned potential PET-MAD, with D3's dispersion, relaxed 32 placings of 2 pairs of endings, and has a work of separation of 3.94 J/m² for this one", "Nb₃Te ends, before relaxing and in one cell of its face, in Nb₃, Te at 0.8 Å, Nb₃ at 1.5 Å, Te at 2.3 Å", "CoSi₂ ends, before relaxing and in one cell of its face, in Si, Co at 0.8 Å, Si at 1.5 Å"], "other_endings": ["in the same DFT with Nb₃Te ending in Te, Nb₃ at 0.8 Å, Te at 1.5 Å, Nb₃ at 2.3 Å, which ranks 1.23 J/m² behind: contact potential +1.35 eV and work of separation 2.51 J/m², with a bare work function of 3.88 eV for Nb₃Te and Co–Te nearest across (its joined cell's furthest atom, of Nb, moved 0.37 Å)"], "bonding": "shortest distance across 2.54 Å (Si–Nb, the film's atom first); contacts within 1.17 times their covalent radii and 0.7 Å of both atoms' shortest: Si–Nb 31.4 per nm² at 2.54–2.88 Å, Co–Nb 18.8 per nm² at 2.67–3.07 Å, Co–Te 2.1 per nm² at 3.00 Å", "structure": {"cell_A": [[7.43, 0.0, 0.0], [-3.715, 6.434, 0.0], [0.0, 0.0, 38.4]], "symbols": "Te Nb Nb Nb Te Nb Nb Nb Te Nb Nb Nb Te Nb Nb Nb Te Nb Nb Nb Te Nb Nb Nb Te Nb Nb Nb Te Nb Nb Nb Si Co Si Si Co Si Si Co Si Si Co Si Si Co Si Si Co Si Si Co Si Si Co Si Si Co Si Si Co Si Si Co Si Si Co Si Si Co Si Si Co Si Si Co Si Si Co Si", "substrate_atoms": 32, "positions_from_the_learned_potential_A": [[-0.0, 4.29, 7.56], [2.94, 4.94, 8.47], [1.69, 0.08, 8.47], [6.52, 1.43, 8.47], [3.72, 2.15, 8.94], [1.03, 5.89, 9.85], [-1.9, 4.38, 9.85], [0.88, 2.61, 9.85], [0.0, 0.0, 10.75], [2.79, 0.56, 11.31], [5.56, 2.14, 11.31], [2.8, 3.74, 11.31], [0.0, 4.29, 12.1], [0.94, 1.62, 12.87], [5.56, 0.0, 12.87], [4.65, 4.81, 12.87], [3.71, 2.14, 13.62], [-0.93, 2.68, 14.38], [1.86, 4.29, 14.38], [-0.93, 5.9, 14.39], [3.71, 6.43, 15.11], [4.65, 3.82, 15.85], [1.8, 2.12, 15.85], [4.69, 0.5, 15.85], [0.0, 4.29, 16.65], [2.77, 4.97, 17.5], [-1.97, 6.34, 17.49], [-0.8, 1.56, 17.5], [3.71, 2.15, 17.83], [0.31, 6.08, 18.96], [-1.7, 3.67, 18.96], [1.39, 3.13, 18.96], [3.71, 6.43, 30.84], [1.86, 5.36, 30.21], [3.72, 4.29, 29.41], [1.86, 5.36, 27.91], [3.71, 4.29, 27.11], [3.71, 6.43, 26.32], [3.71, 4.29, 24.83], [3.71, 6.43, 24.06], [1.86, 5.37, 23.29], [7.43, 0.0, 21.81], [1.86, 5.38, 21.0], [3.62, 4.46, 20.14], [1.86, 3.22, 30.84], [0.0, 2.14, 30.21], [1.86, 1.07, 29.41], [-0.0, 2.14, 27.91], [1.86, 1.07, 27.11], [1.86, 3.22, 26.32], [1.85, 1.07, 24.83], [1.87, 3.21, 24.0], [0.0, 2.13, 23.29], [1.96, 3.19, 21.76], [0.02, 2.13, 21.0], [1.76, 0.9, 20.14], [-0.0, 6.43, 30.84], [-1.86, 5.36, 30.21], [0.0, 4.29, 29.41], [-1.86, 5.36, 27.91], [-0.0, 4.29, 27.11], [-0.0, 6.43, 26.32], [-0.0, 4.29, 24.8], [3.71, 0.02, 24.0], [-1.87, 5.36, 23.29], [3.69, 0.11, 21.76], [-1.88, 5.35, 21.0], [-0.0, 4.29, 20.75], [5.57, 3.22, 30.84], [3.72, 2.14, 30.21], [5.57, 1.07, 29.41], [3.71, 2.14, 27.91], [5.57, 1.07, 27.11], [5.57, 3.22, 26.32], [5.57, 1.07, 24.83], [5.55, 3.2, 24.0], [3.71, 2.14, 23.25], [5.49, 3.14, 21.76], [3.71, 2.14, 20.69], [5.76, 1.08, 20.14]], "relaxed_positions_A": [[-0.0, 4.29, 7.56], [2.94, 4.94, 8.47], [1.69, 0.08, 8.47], [6.52, 1.43, 8.47], [3.72, 2.15, 8.94], [1.03, 5.89, 9.85], [-1.9, 4.38, 9.85], [0.88, 2.61, 9.85], [0.0, 0.0, 10.75], [2.79, 0.56, 11.31], [5.56, 2.14, 11.31], [2.8, 3.74, 11.31], [0.0, 4.29, 12.1], [0.94, 1.62, 12.87], [5.56, 0.0, 12.87], [4.65, 4.81, 12.87], [3.71, 2.14, 13.62], [-0.92, 2.7, 14.39], [1.84, 4.29, 14.39], [-0.92, 5.88, 14.39], [3.72, 6.43, 15.13], [4.64, 3.82, 15.86], [1.8, 2.11, 15.87], [4.7, 0.5, 15.86], [0.0, 4.29, 16.69], [2.77, 4.98, 17.5], [-1.98, 6.34, 17.5], [-0.78, 1.55, 17.5], [3.72, 2.15, 17.82], [0.29, 6.11, 19.02], [-1.72, 3.62, 19.03], [1.44, 3.13, 19.02], [3.72, 6.43, 30.94], [1.86, 5.36, 30.31], [3.72, 4.29, 29.51], [1.86, 5.36, 28.0], [3.72, 4.28, 27.21], [3.72, 6.43, 26.42], [3.71, 4.29, 24.92], [3.71, 6.44, 24.14], [1.86, 5.38, 23.36], [7.43, 0.0, 21.87], [1.86, 5.38, 21.06], [3.61, 4.42, 20.2], [1.86, 3.21, 30.94], [0.0, 2.14, 30.31], [1.86, 1.07, 29.51], [0.0, 2.14, 28.0], [1.86, 1.07, 27.21], [1.86, 3.21, 26.42], [1.85, 1.08, 24.92], [1.87, 3.22, 24.1], [0.01, 2.13, 23.36], [1.95, 3.19, 21.85], [0.02, 2.14, 21.07], [1.8, 0.91, 20.2], [0.0, 6.43, 30.94], [-1.85, 5.36, 30.31], [0.0, 4.29, 29.51], [-1.85, 5.36, 28.0], [0.0, 4.28, 27.21], [0.0, 6.43, 26.42], [-0.0, 4.29, 24.9], [3.71, 0.02, 24.1], [-1.88, 5.36, 23.36], [3.69, 0.09, 21.85], [-1.87, 5.35, 21.07], [0.0, 4.29, 20.78], [5.57, 3.21, 30.94], [3.72, 2.14, 30.31], [5.58, 1.07, 29.51], [3.72, 2.14, 28.0], [5.57, 1.07, 27.21], [5.58, 3.21, 26.42], [5.57, 1.07, 24.92], [5.56, 3.2, 24.1], [3.71, 2.15, 23.31], [5.51, 3.15, 21.85], [3.72, 2.15, 20.82], [5.75, 1.1, 20.2]], "largest_force_eV_per_A": 0.024}, "run_times": ["structure search with the learned potential PET-MAD and D3 (80 atoms): 206 s on 16 vCPUs (AMD EPYC).", "r²SCAN+rVV10 relaxation of a slab in our DFT code, 5 runs (32 to 80 atoms): 83 to 486 s each on 16 vCPUs (Intel Xeon).", "r²SCAN+rVV10 single point of a slab in our DFT code, 5 runs (32 to 80 atoms): 54 to 461 s each on 16 vCPUs (Intel Xeon)."]}